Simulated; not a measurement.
{"formula": "RhInSn2", "space_group": "Cmcm", "property": "plasma frequency and Fermi velocity", "method": {"name": "r²SCAN", "program": "The DFT code and BoltzTraP2 26.3.1", "known_error": "In our tests on 28 metals, its plasma frequencies missed the measured ones by 13% in the median and were mostly too high, most of all in the magnets Fe and FeSn, at 1.7 and 2.6 times the measured."}, "notes": ["BoltzTraP2 interpolated the bands from 535 irreducible k-points. The sums over the Fermi surface are at 300 K, without spin–orbit coupling. The plasma frequency is Drude's, unscreened. All electrons are taken to have one mean free path λ, which isn't calculated. Correlations that make electrons heavier are left out.", "The remaining notes are on the crystal's structure and ground state.", "r²SCAN puts grey tin, the reference for Sn, about 0.1 eV per atom too far below white tin, the metal (against the real difference in Mehl et al., arXiv:2010.07168). So a metal's formation energy can be about 0.1 eV too high for each Sn atom, as our fit to measured intermetallics also finds, with a wide scatter. That changes its energy above the hull only where elemental Sn is a competing phase."], "values": {"plasma_frequency_eV": 3.68, "rms_fermi_velocity_1e5_m_per_s": 5.52, "resistivity_times_mean_free_path_1e-16_ohm_m2": 22.6, "lowest_plasma_frequency_eV": 3.34, "highest_plasma_frequency_eV": 4.14, "resistivity_times_mean_free_path_along_best_axis_1e-16_ohm_m2": 19.7, "resistivity_times_mean_free_path_along_worst_axis_1e-16_ohm_m2": 26.0}, "structure": {"cell": {"a": 4.161, "b": 9.692, "c": 8.537}, "sites": [["Rh", "4c", 0, 0.2152, 0.25], ["In", "4c", 0, 0.9284, 0.25], ["Sn", "8f", 0, 0.356, 0.5485]], "relaxed_in": "r²SCAN", "starting_structure": "a calculated one from the Alexandria database"}, "ground_state": {"method": "r²SCAN", "program": "dft", "energy_above_hull_meV_per_atom": 127, "magnetic_order": "none"}, "notes_on_the_results": {"notes": ["The plasma frequency is 4.14 eV along a, 3.52 along c and 3.34 along b, with a root mean square of 3.68. On their own k-mesh, these sums have 0.37 states per eV and atom at the Fermi level.", "The resistivity times λ is 19.7 × 10⁻¹⁶ Ω m² along a, 23.0 along b and 26.0 along c, with a harmonic mean of 22.6."]}, "run_times": {"this_property": ["r²SCAN single point with band energies (8 atoms, 240 k-points, bands at 90 k-points): 23 s on 4 vCPUs (AMD EPYC).", "r²SCAN single point with band energies, 4 runs (8 atoms, 240 k-points): from 12 s (bands at 220 k-points) to 18 s (bands at 320 k-points) on 16 vCPUs (AMD EPYC), summing to 60 s.", "BoltzTraP2, band interpolation and Boltzmann transport, 3 runs (8 atoms): from 6 s (5 bands, 90 irreducible k-points) to 7 s (6 bands, 535 irreducible k-points) on 4 vCPUs, summing to 20 s.", "Together these used 19 vCPU-minutes."]}}